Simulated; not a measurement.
{"step": "CH3CHC(O)CHCHCCH* + O* → CH2CHC(O)CHCHCCH* + OH*", "face": "Mo(110)", "about": "Part of a network of reactions for the thermal atomic layer deposition of Mo on itself. The slab was cut from the crystal at rev-vdW-DF2's lattice (a = 3.149 Å), and is 6.7 Å thick, with its lowest 50% of atoms held. In rev-vdW-DF2's tests of this slab with Cl, CO and an adatom, a finer k-mesh than the energies' moved an energy of adsorption by up to 0.03 eV (1.5%), a wider cell (where the site was the same) by 0.02 eV (0.8%), and more held layers by 0.02 eV (0.9%), where the percentages are of those energies' mean size. ", "method": "Plane-wave PAW DFT in our DFT code. rev-vdW-DF2 made the structures and vibrations, from starts that learned potentials proposed, and r²SCAN+rVV10, optB88-vdW and RPBE are single points on those structures. optB88-vdW is close kin to rev-vdW-DF2, so their agreement shows little, and RPBE has no dispersion, so it binds large fragments too weakly. A star marks what is adsorbed. Each fragment is alone in its cell on a clean face, where a film that grows is crowded and rough. Energies are electronic, with no zero-point energy unless they say so. The slab is Mo64, with its lowest 32 atoms held, in a cell of 1.12 nm² by 25 Å, with a dipole correction. Its k-mesh is 2×2 shifted for structures and 3×3 for energies, which are extrapolated from a Gaussian smearing of 0.2 eV. Each energy had a search for lower electronic states. rev-vdW-DF2's also tested for a magnet, and the other methods have spin only where it found one. Wavenumbers are with the slab held still, so by the reduced mass the stretch of a bond to one of its atoms is too low, by up to about half where that atom is much the lighter. Reactants and products are each at their lowest found, and apart, from runs that aren't among those timed here. Atoms count as bonded within 1.22 times the sum of their covalent radii plus 0.1 Å, and hollows of different stacking aren't told apart.", "search": "The learned potential PET-MAD began 18 scans and 40 guesses with the bonds half made, and refined the lowest, which it also tried at 24 other places. Another learned potential climbed from 32 copies of the lowest tops. DFT tried 4 of the lowest paths, and a lower one may exist. Moves between sites and conformers are taken to be faster than the step. One calculator jumped between all these structures, which is the likely cause of any warning on its trajectory's energy.", "known_errors": ["Against 15 barriers of small molecules on Ru, Rh, Ir and NiAl, derived from measurements (three are those of functionals that match molecular beams, one of them RPBE), the mean absolute error was 0.41 eV (46% of the mean size) in rev-vdW-DF2, 0.50 (55%) in r²SCAN+rVV10, 0.35 (39%) in optB88-vdW and 0.16 (18%) in RPBE. On average rev-vdW-DF2 put the 7 from the gas 0.56 eV (77%) too low, the 5 splittings on the surface 0.29 eV (31%) too low and the 3 recombinations 0.28 eV (22%) too high. In rev-vdW-DF2, 29 differences between them of over 0.2 eV (0.87 on average) were 58% off, and 86% had the right sign. So rev-vdW-DF2 missed our pass mark (0.2 eV and 25%, with differences under 50% off and 85% right in sign). RPBE met it. Trends between faces are barely tested. No measured case had a halogen, a precursor or a large ligand, or was on Mo or a silicide.", "A random 162 steps were searched again on PET-MAD alone, about three times as hard and from another seed. In rev-vdW-DF2 its top was over 0.1 eV lower (about 14% of a typical barrier) in 24, and that much higher in 11. Only 10 of the lower ones were converged saddles that lead to the products, and those were at most 0.5 eV lower.", "As a test of the program alone, VASP made r²SCAN+rVV10 single points on the same structures for 1099 steps of smaller fragments without spin. Its barriers differed from our DFT code's by a mean 0.004 eV (0.6% of their mean size), and by at most 0.03."], "outcome": "The top is a saddle that was converged on DFT's forces, with a negative curvature along its mode. DFT relaxations from its two sides gave the structures before and after it. Those could stop at 0.05 eV/Å, so either may be a shelf and no true minimum.", "top_above_the_reactants_eV": {"rev-vdW-DF2": 1.36, "r²SCAN+rVV10": 1.44, "optB88-vdW": 1.43, "RPBE": 1.52, "range": "0.16 eV, 11% of their mean size (0.08 eV without RPBE)"}, "reaction_energy_eV": {"rev-vdW-DF2": 0.52, "r²SCAN+rVV10": 0.49, "optB88-vdW": 0.58, "RPBE": 0.72, "range": "0.23 eV, 40% of their mean size (0.09 eV without RPBE)", "signs": "agree"}, "rates": {"about": "By transition-state theory, at kT/h over the highest in free energy of the top and the two sides, with no tunnelling, diffusion or count of equivalent paths. Where two fragments meet, a constant is per site, and is to be multiplied by both coverages. The adsorbate's atoms vibrate harmonically on a rigid slab, with imaginary modes and those under 50 cm⁻¹ raised to that, which understates the entropy of what is loosely bound.", "°C": [200, 300, 400], "forward": {"rev-vdW-DF2_zero_point_change_to_the_top_eV": -0.12, "rev-vdW-DF2_prefactor_over_the_top_at_300_°C_per_s": "1.7e+12", "log10_rate_constant_per_s": {"rev-vdW-DF2": [-1.0, 1.4, 3.0], "r²SCAN+rVV10": [-1.9, 0.6, 2.4], "optB88-vdW": [-1.7, 0.8, 2.5], "RPBE": [-2.7, -0.1, 1.8], "range": [1.7, 1.5, 1.2], "range_without_RPBE": [0.9, 0.8, 0.6]}}, "backward": {"rev-vdW-DF2_zero_point_change_to_the_top_eV": -0.1, "rev-vdW-DF2_prefactor_over_the_top_at_300_°C_per_s": "3.5e+12", "log10_rate_constant_per_s": {"rev-vdW-DF2": [4.7, 6.1, 7.0], "r²SCAN+rVV10": [3.4, 5.0, 6.1], "optB88-vdW": [4.5, 5.9, 6.9], "RPBE": [5.1, 6.4, 7.3], "range": [1.7, 1.4, 1.2], "range_without_RPBE": [1.3, 1.1, 0.9]}}}, "in_rev-vdW-DF2": {"apart": {"CH3CHC(O)CHCHCCH*": "C to 3 Mo (×2); C to 2 Mo (×3); C to 1 Mo; O to 2 Mo", "O*": "O to 3 Mo", "CH2CHC(O)CHCHCCH*": "C to 3 Mo (×2); C to 2 Mo (×3); C to 1 Mo (×2); O to 2 Mo", "OH*": "O to 3 Mo"}, "along_the_path": {"before": {"eV_against_the_top_on_the_structures_mesh": -1.11, "parting_C12–H15_Å": 1.13, "forming_H15–O16_Å": 2.28, "bonded": "C to 3 Mo (×2); C to 1 Mo (×3); O to 2 Mo; C to 2 Mo; O to 3 Mo"}, "top": {"eV_against_the_top_on_the_structures_mesh": 0.0, "parting_C12–H15_Å": 1.56, "forming_H15–O16_Å": 1.18, "bonded": "C to 3 Mo (×2); C to 1 Mo (×3); C to 2 Mo (×2); O to 2 Mo; O to 3 Mo"}, "after": {"eV_against_the_top_on_the_structures_mesh": -0.55, "parting_C12–H15_Å": 2.96, "forming_H15–O16_Å": 0.97, "bonded": "C to 3 Mo (×2); C to 1 Mo (×2); C to 2 Mo (×3); O to 2 Mo; O to 3 Mo"}}, "at_the_top": {"bonds_to_the_slab_Å": {"C1–Mo(s)": [2.21, 2.25, 2.26], "C3–Mo(s)": [2.11, 2.23, 2.3], "C4–Mo(s)": [2.27], "C6–Mo(s)": [2.63, 2.67], "C8–Mo(s)": [2.23], "O9–Mo(s)": [2.12, 2.31], "C10–Mo(s)": [2.4, 2.45], "C12–Mo(s)": [2.37], "O16–Mo(s)": [2.14, 2.17, 2.17]}, "own_bonds_Å": {"C1–C3": 1.45, "C3–C4": 1.45, "C4–C6": 1.44, "C6–C8": 1.44, "C8–O9": 1.37, "C8–C10": 1.46, "C10–C12": 1.5, "H15–O16": 1.18}, "bader_charge_e": -3.12, "bader_charges_e": {"C1": -0.59, "C3": -0.55, "C4": -0.14, "C6": -0.12, "C8": 0.4, "O9": -1.1, "C10": -0.23, "C12": -0.34, "O16": -1.14}, "work_function_eV": {"clean": 4.84, "with_it": 4.18}, "d_band_centre_of_the_bonded_atoms_when_clean_eV": -0.21, "largest_move_of_a_slab_atom_Å": 0.23, "wavenumbers_cm-1": "1152i 129 180 194 249 268 292 297 318 338 357 384 403 434 449 467 493 526 542 573 590 683 708 739 776 821 829 872 900 976 979 1005 1068 1141 1171 1230 1250 1295 1334 1355 1387 1400 2926 2975 2987 3028 3032 3066", "structure_Å": "C1 0.00 0.00 1.58; H2 -0.45 -0.13 2.57; C3 1.28 0.67 1.50; C4 2.27 1.33 2.31; H5 2.92 0.76 2.98; C6 2.36 2.76 2.35; H7 3.24 3.17 2.87; C8 1.31 3.71 2.07; O9 0.06 3.27 1.74; C10 1.59 5.15 2.13; H11 2.55 5.36 2.60; C12 0.55 6.20 2.38; H13 0.90 6.89 3.17; H14 -0.42 5.76 2.68; H15 -0.19 7.41 1.72; O16 -0.97 8.24 1.41; Mo(s) -1.44 -0.93 0.11; Mo(s) -2.38 9.22 0.10; Mo(s) 0.09 1.68 0.07; Mo(s) 2.99 1.44 0.16; Mo(s) 2.18 4.12 0.06; Mo(s) -0.79 4.15 0.01; Mo(s) 1.25 6.55 0.15; Mo(s) -1.60 6.68 0.03; Mo(s) 0.37 9.18 0.05"}}, "run_times": ["a search for a fragment's poses with the learned potential PET-MAD (79 atoms): 813 s on 16 vCPUs (Intel Xeon).", "a search for a step's saddles with the learned potential PET-MAD (80 atoms): 1,862 s on 16 vCPUs (Intel Xeon).", "rev-vdW-DF2 search for a saddle and its ends in our DFT code, with the learned potential PET-MAD choosing the steps, 2 runs (80 atoms): 1,385 to 1,952 s each on 16 vCPUs (Intel Xeon).", "rev-vdW-DF2 relaxation of a slab in our DFT code (64 atoms): 29 s on 16 vCPUs (AMD EPYC).", "rev-vdW-DF2 single point on a slab in our DFT code, with a search for lower electronic states, 3 runs (64 to 80 atoms): 20 to 649 s each on 16 vCPUs (AMD EPYC, Intel Xeon).", "r²SCAN+rVV10 single point on a slab in our DFT code, with a search for lower electronic states, 2 runs (64 to 80 atoms): 166 to 361 s each on 16 vCPUs (AMD EPYC, Intel Xeon).", "optB88-vdW single point on a slab in our DFT code, with a search for lower electronic states, 2 runs (64 to 80 atoms): 41 to 62 s each on 16 vCPUs (AMD EPYC).", "RPBE single point on a slab in our DFT code, with a search for lower electronic states, 2 runs (64 to 80 atoms): 45 to 47 s each on 16 vCPUs (AMD EPYC).", "searches for saddles and their ends with a learned potential, and not DFT (80 atoms): 21 s on one shared H100.", "rev-vdW-DF2 force constants of an adsorbate by finite differences in our DFT code, 3 runs (80 atoms): 621 to 863 s each on 16 vCPUs (AMD EPYC)."]}